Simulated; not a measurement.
{"formula": "AuRhF6", "space_group": "C2/m", "property": "Bader charges", "method": {"name": "r²SCAN+rVV10, with Bader's analysis of the density", "program": "our DFT code", "known_error": "In our tests on over 100 crystals, our DFT code's and VASP's mean charges of an element differed by 0.01 e in the median, and by about 0.3 e at most, in perchlorates, where our DFT code's match a calculation with all the electrons."}, "notes": ["A Bader charge is not an oxidation state: in a salt it's usually smaller, and in an alloy it also counts how the atoms share the space.", "Our own script averages the atoms' charges, and gives any maximum of the density on a bond between two like atoms of a non-metal or metalloid to those atoms.", "The values leave out spin–orbit coupling."], "caution": "The crystal's structure or ground state is in some doubt; see the notes after the results.", "structure": {"cell": {"a": 5.124, "b": 7.835, "c": 5.096, "beta": 95.86}, "sites": [["Au", "2a", 0, 0, 0], ["Rh", "2d", 0, 0.5, 0.5], ["F", "4i", 0.178, 0, 0.6744], ["F", "8j", 0.1743, 0.3416, 0.7465]], "relaxed_in": "r²SCAN+rVV10", "starting_structure": "a calculated one from the Alexandria database"}, "values": {"mean_charges_e": {"Au": 1.4, "Rh": 1.9, "F": -0.55}, "mean_basin_volumes_Å3": {"Au": 16.8, "Rh": 11.0, "F": 12.3}}, "ground_state": {"method": "r²SCAN+rVV10", "program": "our DFT code", "energy_above_hull_meV_per_atom": 102, "magnetic_order": "none"}, "notes_on_the_results": {"notes": ["The remaining notes are on the crystal's structure and ground state.", "In r²SCAN+rVV10, a gap as narrow as this crystal's is often half the real one, or less."]}, "run_times": {"this_property": ["Our DFT code, r²SCAN+rVV10 single point with Bader charges (8 atoms, 384 k-points): 18 s on 4 vCPUs (AMD EPYC)."]}}